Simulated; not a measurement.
{"formula": "K3NaIn2Br6", "space_group": "C2/m", "property": "orbital make-up of the electronic states", "method": {"name": "r²SCAN+rVV10, with Löwdin's projections of the states", "program": "our DFT code", "known_error": "In our tests on 61 crystals, our DFT code and VASP agreed within 0.05 eV on a centre and 1 point on a share nine times in ten, but another choice of orbitals often changes a share by 10 to 60% of itself, and typically moves a centre by 0.1 eV, or by 0.3 for an early metal's d and 0.7 for a metal's p."}, "notes": ["Our DFT code projects the states on free atoms' orbitals, made orthogonal by Löwdin's method, and our own script averages over energy, so counts and shares are approximate.", "A shell's centre is the mean energy of the middle 80% of its filled states, over all its element's atoms, and its marks are the means around their 10% and 90% points. Its count includes its share of the bonds, so a formally empty shell has one too.", "Energies are from the valence-band top, and states are counted down to −17 eV. A shell may have gaps between its marks, so its centre is a mean and needn't be a level. Weight in a distant band can pull a mark far out, and the centre too.", "The shares of the highest filled and the lowest empty state are means over any states that are degenerate with them. Those within 0.3 eV can differ, since a flatter band nearby can outweigh that state.", "The rest of the states lies in shells that aren't named, such as most elements' outer s, or in no orbital, as between the atoms. Most metals' empty p shells aren't projected on, so their neighbours' counts and shares take in part of that weight.", "These states are calculated without spin–orbit coupling, which would split Br 4p and In 5p.", "The remaining notes are on the crystal's structure and ground state.", "The gap of a halide in r²SCAN+rVV10 is typically 25 to 35% too narrow, by our tests."], "structure": {"cell": {"a": 7.979, "b": 13.795, "c": 7.819, "beta": 109.95}, "sites": [["K", "2a", 0, 0, 0], ["K", "4g", 0, 0.3266, 0], ["Na", "2d", 0, 0.5, 0.5], ["In", "4h", 0, 0.1641, 0.5], ["Br", "4i", 0.2691, 0, 0.7452], ["Br", "8j", 0.2373, 0.3431, 0.7422]], "relaxed_in": "r²SCAN+rVV10", "starting_structure": "a calculated one from the Alexandria database"}, "values": {"filled_shells": {"K 3p": {"electrons_per_atom": 6.0, "centre_eV": -12.98, "lower_mark_eV": -13.1, "upper_mark_eV": -12.9}, "In 5s": {"electrons_per_atom": 1.9, "centre_eV": -2.23, "lower_mark_eV": -4.1, "upper_mark_eV": -0.1}, "In 5p": {"electrons_per_atom": 0.9, "centre_eV": null, "lower_mark_eV": null, "upper_mark_eV": -2.1}, "Br 4p": {"electrons_per_atom": 5.6, "centre_eV": -2.18, "lower_mark_eV": -3.1, "upper_mark_eV": -1.4}}, "shares_within_0.3_eV_of_the_valence_band_top_percent": {"Br 4p": 51, "In 5s": 46, "the rest": 3}, "shares_within_0.3_eV_of_the_conduction_band_bottom_percent": {"In 5p": 64, "Br 4p": 7, "the rest": 29}, "shares_of_the_highest_filled_state_percent": {"Br 4p": 51, "In 5s": 47, "the rest": 1}, "shares_of_the_lowest_empty_state_percent": {"In 5p": 59, "Br 4p": 5, "the rest": 36}}, "ground_state": {"method": "r²SCAN+rVV10", "program": "our DFT code", "energy_above_hull_meV_per_atom": 42, "magnetic_order": "none"}, "notes_on_the_results": {"notes": ["Part of In 5p lies far down, among the s bands, which pull its lower mark down to −14.4 eV, and can pull its centre too, which comes out at −4.13 eV, so neither is given as a value.", "The highest energy at which K 3p holds most of the states is −12.84 eV, and the next band begins 8.65 eV above that."]}, "run_times": {"this_property": ["Our DFT code, r²SCAN+rVV10 single point with density of states (12 atoms, 4×4×4 k-mesh, 648-point k-mesh for the density of states): 73 s on 16 vCPUs (Intel Xeon)."]}}